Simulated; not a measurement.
{"formula": "BaTeO3", "space_group": "P2_1/m", "property": "point defect", "of": {"defect": "O vacancy", "site": ["O", "2e", 0.8453, 0.25, 0.8872]}, "method": {"name": "r²SCAN supercell at one k-point, searched from several starting structures in PBEsol, corrected for its size, and set against HSE06's band edges", "program": "VASP 6.6.1, with our DFT code for the band edges and the permittivity, and pydefect 0.10.1 for the correction", "known_error": "Seven anion vacancies' levels were 0.6 eV from measured ones on average; formation energies were 0.5 eV off for Schottky and Frenkel pairs, nearly all in halides, and a like calculation of neutral oxygen vacancies was 0.8 eV off."}, "notes": ["The remaining notes are on the crystal's structure and ground state.", "The gap in r²SCAN is typically 20 to 30% too narrow, by our tests."], "structure": {"cell": {"a": 4.638, "b": 5.937, "c": 7.102, "beta": 106.33}, "sites": [["Ba", "2e", 0.1608, 0.25, 0.3107], ["Te", "2e", 0.4292, 0.25, 0.8505], ["O", "2e", 0.8453, 0.25, 0.8872], ["O", "4f", 0.3223, 0.0123, 0.672]], "relaxed_in": "r²SCAN", "starting_structure": "a measured one from the Crystallography Open Database"}, "values": {"host_band_gap_eV": 3.9, "stable_charges": [2, 0, -1], "transition_levels": [{"charges": "+2/0", "above_valence_band_eV": 1.95, "below_conduction_band_eV": 1.95}, {"charges": "0/-1", "above_valence_band_eV": 3.45, "below_conduction_band_eV": 0.45}], "formation_energy_with_fermi_level_at_valence_band_top_eV": {"+2": -2.86, "+1": -0.77, "0": 1.03, "-1": 4.48, "-2": 8.73}, "formation_energy_with_fermi_level_in_mid_gap_eV": 1.03, "growth_for_these_energies": {"favours_the_defect": "most", "chemical_potentials_from_elements_at_0_K_eV": {"O": -2.08}, "in_equilibrium_with": ["solid BaTe from the Materials Project"]}, "opposite_growth": {"chemical_potentials_from_elements_at_0_K_eV": {"O": -1.21}, "in_equilibrium_with": ["solid BaTeO₄ from the Materials Project"], "adds_to_formation_energy_eV": 0.88}, "unpaired_electrons": {"+2": 0, "0": 0, "-1": 1}, "capture_of_a_carrier": {"charge_before": 1, "captures": "hole", "zero_phonon_line_eV": 2.09, "relaxation_energy_eV": 2.0, "mean_phonon_energy_meV": 23, "huang_rhys_factor": 88.6, "classical_barrier_to_nonradiative_capture_eV": 0.0, "emission_peak_if_radiative_eV": null, "emission_width_at_300_K_eV": null}}, "ground_state": {"method": "r²SCAN", "program": "our DFT code", "energy_above_hull_meV_per_atom": 0, "magnetic_order": "none"}, "repeats": [{"of": "the study of a defect", "report": ["Where the record gives no value, any figure that this repeat has for it isn't a value either.", "With r²SCAN, our DFT code recomputed the charge states that are stable or nearly so, on VASP's structures, with its own PAW files and elemental energies. The conditions of growth, the permittivity and HSE06's shift of the band edges weren't recomputed. Our DFT code's orbitals weren't examined, so VASP's runs decide which states count, and which of them move with a band edge. VASP's values are in brackets. Counting from the valence-band top, it has (+2/0) at 1.96 eV (1.95 eV); (0/−1) at 3.45 eV (3.45 eV). The defect's formation energy in mid-gap is 0.96 eV (1.03 eV), and its emission peaks at 0.10 eV (0.09 eV). The band is 0.78 eV wide (0.78 eV) at 300 K, but that keeps the phonons' energy from VASP's forces. The light is that of the transition that was picked from VASP's levels, and its relaxation is 2.01 eV (2.00 eV).", "The repeat doesn't remove any doubt that the notes give."], "run_times": {"this_calculation": ["Our DFT code, r²SCAN single point, 6 runs (1 k-point): from 16 s (60 atoms) to 47 s (59 atoms, spin-polarised, charged cell) on 4 vCPUs (AMD EPYC), summing to 2.8 min.", "pydefect, finite-size charge corrections, 4 runs: 2 s each on 4 vCPUs (AMD EPYC), summing to 8 s.", "Our DFT code, r²SCAN single point with band energies (10 atoms, 108 k-points, bands at 26 k-points): 16 s on 4 vCPUs (AMD EPYC).", "Together these used 13 vCPU-minutes."]}}], "notes_on_the_results": {"notes": ["Charges from +2 to −2 were calculated, in a supercell of 60 atoms whose images lie 11.2 Å apart. There, at one mean-value k-point, away from Γ, VASP relaxed ten defect structures with PBEsol, and then, with r²SCAN, the best at each charge that the defect held. A relaxation stops, often at its first step in the second functional, once it is predicted to gain under 4 meV more in the first or 8 meV in the second, and that gain is counted. One that runs out of steps may have up to 50 meV left. The size correction (after Kumagai and Oba) uses a static permittivity of 8.9 to 19.6 by axis. Of two sites it is on the one that is lowest at a charge of +2, by 0.39 eV in PBEsol. Its other charges were started only there, and on another site its levels may differ.", "Aligned by the mean electrostatic potential, HSE06's valence-band top lies 0.53 eV below r²SCAN's, and its conduction-band bottom 0.23 eV above r²SCAN's, whose gap is 3.13 eV with the supercell's settings. These values leave out spin–orbit coupling, which hardly changes the ground state's gap. Unless it is said below, a deep level stays put while those edges move, so its depth changes by that edge's shift.", "The level (+2/0) takes more than one electron at once (negative U), and there the charge +1 lies 0.14 eV higher.", "At a charge of +2, its nearest Te (at first 1.87 Å away) moves about 0.7 Å outwards. At a charge of 0, its nearest Te (at first 1.87 Å away) moves about 0.45 Å inwards. At a charge of −1, with one unpaired electron and 45% of the atoms' spin on one Te and two O, its nearest Te (at first 1.87 Å away) moves about 0.45 Å inwards.", "At a charge of +1 the defect can capture a hole from the valence-band top, which frees 2.09 eV. The atoms then move, by 12.3 amu^½ Å in mass-weighted distance, and give 2.00 eV to phonons, so the emission peaks at 0.09 eV. Of that relaxation, 0.37 eV is the correction for the cell's size, mostly for the ions' polarisation beyond it. The motion and its forces are only those within the cell. By the forces that set off that motion, the phonons' mean energy is 23 meV, and so the Huang–Rhys factor is 89. That makes the band 0.50 eV wide at half its height in the cold, and 0.78 eV at 300 K. The two states' parabolas cross 0.00 eV up, which is the classical barrier to capture without light. Any error in HSE06's gap passes into these energies. This capture is at the level (+2/+1), 2.09 eV above the valence-band top and 1.81 eV below the conduction-band bottom. That isn't among the levels above, since the state at a charge of +1 misses being stable by 0.14 eV where it comes nearest. In that state, with one unpaired electron and 48% of the atoms' spin on one Te, its nearest Te (at first 1.87 Å away) moves about 0.05 Å inwards. Stiff modes rule the phonons' mean energy, so the Huang–Rhys factor is a lower bound. By these energies so much of what the capture frees goes to phonons that it would hardly give light, so its peak and width are only for information. The hole is taken from its band's edge, though by this method it first traps itself in this crystal, by 0.49 eV, which would lower the zero-phonon line by as much. In our tests in GaN, this method's emission peaks were 0.15 to 0.9 eV too low.", "O₂ is taken as no richer than at 1000 K and 1 bar, and all else is at 0 K. With the Fermi level less than 1.43 eV above the valence-band top its energy is below zero, so it would form until it had pushed the Fermi level back.", "At a charge of −2, where it isn't stable, the last carriers may be the band's own, which only so small a cell holds near the defect. By this method, the last electron at a charge of −1 is bound hardly more deeply, if at all, than one that traps itself in the perfect crystal, which gains perhaps 0.51 eV with its self-interaction avoided. So it may belong or pass to the host, and that charge may not be stable. HSE06 often makes so wide a gap too narrow, by a few tenths of an eV or, in the widest, by over 2 eV, so levels may lie further from one edge or both than is given, and one just inside the true gap may be missed. The edges' error also passes into the formation energies of charged states, and of those with a shallow or localised carrier."]}, "run_times": {"this_property": ["Our DFT code, r²SCAN single point (10 atoms, 48 k-points): 10 s on 4 vCPUs (Intel Xeon 6975P-C).", "Our DFT code, HSE06 single point with band energies (10 atoms, 36 k-points, bands at 4 k-points): 57 s on 16 vCPUs (AMD EPYC).", "Our DFT code, r²SCAN single point with band energies (10 atoms, 108 k-points, bands at 4 k-points): 12 s on 4 vCPUs (AMD EPYC).", "Our DFT code, r²SCAN DFPT Γ-point phonons, permittivity and Born charges with their ground state (10 atoms, 48 k-points, further k-points of its own for the field's response): 4.5 min on 4 vCPUs (AMD EPYC 7R43).", "Our DFT code, r²SCAN DFPT Γ-point phonons with their ground state (10 atoms, 200 k-points): 18 s on 16 vCPUs (AMD EPYC 9R45).", "pydefect, finite-size charge corrections, 15 runs: 2 s each on 4 vCPUs, summing to 30 s.", "Its runs, timed or not, include those on the perfect crystal, and any on an element, but not those behind its hull of competing phases."]}}